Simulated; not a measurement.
{"subject": "Segregation of Ag to the coincidence interface of Mo(110) with bcc Ta(110)", "series": ["Guests at the coincidence interface of Mo(110) with bcc Ta(110), in which the guest changes", "Ag at the interfaces of Mo (bcc), in which the other material or the faces that meet changes"], "method": "Plane-wave PAW r²SCAN, at a cutoff of 450 eV, with no spin–orbit coupling, zero-point energy or entropy. The periodic cell has 87 sites and one guest for every 0.63 nm² of the interface, 8.2 Å from its images. Its size is fixed, and its second interface, whose atoms are held, is 13.6 Å away across the Mo. The learned potential PET-MAD proposed forms at the interface from 34 starts. r²SCAN relaxed 7 of those forms, mostly the likeliest to be lowest. The perfect crystal, in a cell of 128 sites, was searched likewise. The starts had the guest both on sites and in holes, and an atom that it replaces goes to the perfect crystal. The interface has more symmetry than the whole cell, so some of the forms that were relaxed may be near copies. Only the lowest of any that match is listed. A guest beside a vacancy wasn't tried, and a large one may lie lower there. Nor was it tried on the sites of the Ta or inside that, where it may lie lower. Relaxations ran to 0.015 eV/Å, looser than the program's default, on 6 k-points with a Gaussian smearing of 0.25 eV. Each energy is a single point on 38 k-points, at a smearing of 0.15 eV, with a search for lower electronic states, extrapolated to no smearing. In those the program solves a few k-points and interpolates to the rest, which isn't its default, and the search's trials take a coarser mesh. The other cells' meshes are about as dense. The other methods are such single points on r²SCAN's lowest structures, scaled to their own volume of Mo: PBEsol (330 eV, lengths × 0.9932) and RPBE (330 eV, lengths × 1.008). Neighbours are an element's atoms up to 1.25 times as far as its nearest. A segregation energy is a form's energy less that of the guest's lowest form in the perfect crystal, so a negative one means that the interface binds it. Whether the guest would dissolve or precipitate isn't tested.", "known_errors": "In our tests on 6 cases at interfaces, twice the area moved the lowest segregation energy by 0.04 eV on average (8% of the mean size, and at most 0.11 eV), and the change in the work of separation by 0.07 eV on average (8% of the mean size, and at most 0.18 eV). Harder searches on other potentials found a form over 0.05 eV lower, in the bulk or at the interface, in none of 20 random cases, and on the faces in 4 of 20. None of those tests had a compound wire or SiO2. ", "lab_check": "Too few measurements could be compared to pass or fail our segregation energies at interfaces. Against the only one, a loosely measured enthalpy at Al's interface with Al₂O₃, r²SCAN bound the guest too weakly, by 57% of the measured size.", "clean_interface": {"method": "r²SCAN", "surface_cells_of_wire_and_partner": [9, 8], "angle_between_their_shortest_lattice_vectors_deg": 19.5, "wire_strain_percent": 0, "partner_principal_strains_percent": [1.1, 1.1], "wire_thickness_A": 13.6, "partner_thickness_A": 9.3, "wire_atoms_in_a_full_layer": 9, "wire_atoms_added_at_the_interface": 1, "wires_outer_layers": [{"atoms": 1, "spacing_from_the_partners_first_layer_A": 0.08}, {"atoms": 9, "spacing_from_the_partners_first_layer_A": 2.32}], "pairs_across_the_interface": {"Mo-Ta": {"shortest_A": 2.66, "within_3.89_A": {"pairs_per_nm2": 64.9, "mean_A": 3.0}}}, "work_of_separation_J_m2": 5.29, "parted_face": "The faces keep the interface's own arrangement or number of atoms, so they aren't both perfect.", "work_of_adhesion_against_a_perfect_face_J_m2": 5.01, "work_of_parting_one_layer_within_the_wire_J_m2": 6.02, "found_by": "learned potentials' searches over translations and the number of the wire's atoms, with the lowest forms relaxed in r²SCAN. The orientation and termination were chosen, and the interface was kept sharp."}, "doubts": ["Some of these results are doubtful; see the notes after them."], "in_the_perfect_crystal": [{"form": "in place of Mo", "r²SCAN": {"site_without_the_guest": {"neighbours": "14 Mo at a mean 2.91 Å", "Voronoi_volume_A3": 15.6}, "guest_to_neighbours_A": {"Mo": [2.79, 2.79, 2.79, 2.79, 2.79, 2.79, 2.79, 2.79, 3.11, 3.11, 3.12, 3.12, 3.12, 3.12]}, "guest_Voronoi_volume_A3": 16.3, "largest_move_of_the_host_A": 0.06, "guest_Bader_charge_e": -0.61}}], "at_the_interface": [{"form": "in place of Mo, 1.0 Å from the plane, towards the Ta (the roomiest site)", "r²SCAN": {"site_without_the_guest": {"neighbours": "4 Mo at a mean 2.96 Å and 7 Ta at a mean 2.81 Å", "Voronoi_volume_A3": 16.6}, "guest_to_neighbours_A": {"Ta": [2.71, 2.71, 2.72, 2.78, 2.78, 2.85, 3.25], "Mo": [2.73, 2.82, 3.14, 3.14]}, "guest_Voronoi_volume_A3": 17.0, "largest_move_of_the_host_A": 0.08, "guest_Bader_charge_e": -0.97, "segregation_energy_eV": -0.6}}, {"form": "in place of Mo, 1.3 Å from the plane", "r²SCAN": {"site_without_the_guest": {"neighbours": "11 Mo at a mean 2.88 Å and 3 Ta at a mean 3.05 Å", "Voronoi_volume_A3": 15.9}, "guest_to_neighbours_A": {"Mo": [2.77, 2.77, 2.78, 2.79, 2.84, 2.84, 2.84, 3.1, 3.16, 3.16, 3.17], "Ta": [2.87, 3.03, 3.04]}, "guest_Voronoi_volume_A3": 16.5, "largest_move_of_the_host_A": 0.1, "guest_Bader_charge_e": -0.66, "segregation_energy_eV": 0.0}}, {"form": "in place of Mo, 1.3 Å from the plane", "r²SCAN": {"site_without_the_guest": {"neighbours": "10 Mo at a mean 2.89 Å and 4 Ta at a mean 3.02 Å", "Voronoi_volume_A3": 16.0}, "guest_to_neighbours_A": {"Mo": [2.76, 2.77, 2.78, 2.79, 2.86, 2.86, 3.14, 3.14, 3.17, 3.21], "Ta": [2.86, 2.86, 2.99, 3.14]}, "guest_Voronoi_volume_A3": 16.6, "largest_move_of_the_host_A": 0.12, "guest_Bader_charge_e": -0.69, "segregation_energy_eV": 0.02}}, {"form": "in place of Mo, 1.3 Å from the plane", "r²SCAN": {"site_without_the_guest": {"neighbours": "11 Mo at a mean 2.92 Å and 3 Ta at a mean 2.94 Å", "Voronoi_volume_A3": 15.8}, "guest_to_neighbours_A": {"Mo": [2.78, 2.78, 2.78, 2.78, 2.8, 2.82, 3.09, 3.12, 3.12, 3.14, 3.15], "Ta": [2.78, 2.83, 3.26]}, "guest_Voronoi_volume_A3": 16.5, "largest_move_of_the_host_A": 0.15, "guest_Bader_charge_e": -0.67, "segregation_energy_eV": 0.16}}, {"form": "in place of Mo, 3.5 Å from the plane (the tightest site)", "r²SCAN": {"site_without_the_guest": {"neighbours": "14 Mo at a mean 2.90 Å", "Voronoi_volume_A3": 15.5}, "guest_to_neighbours_A": {"Mo": [2.77, 2.77, 2.78, 2.78, 2.78, 2.78, 2.78, 2.78, 3.09, 3.11, 3.11, 3.12, 3.13, 3.14]}, "guest_Voronoi_volume_A3": 16.2, "largest_move_of_the_host_A": 0.07, "guest_Bader_charge_e": -0.6, "segregation_energy_eV": 0.25}}], "lowest_form": {"segregation_energy_eV": {"r²SCAN": -0.6, "PBEsol": -0.56, "RPBE": -0.53}, "agreement": "The methods agree on the sign. In r²SCAN, PBEsol and RPBE the interface binds the guest. They span 0.07 eV, or 12% of the largest."}, "cohesion": {"method": "The cell is parted between its two materials by 13 Å of vacuum, with a dipole correction, and relaxed. The change in the work of separation is the guest's energy on the faces less that in its lowest form at the interface (Rice and Wang's measure), so a positive one strengthens it and a negative one embrittles it. This is ideal brittle parting, with no plasticity, and it matters only as far as the guest gathers there. r²SCAN relaxed 2 of the potential's forms on the faces. The two materials stay joined at the cell's second interface.", "lab_check": "This sort missed its lab check, of the sign of a guest's effect on adhesion. With the guest in the lowest form that counted on either face, r²SCAN (in some cases r²SCAN+rVV10) had the right sign in 12 of 13 cases where it lowers a measured adhesion, and in 6 of 11 where it raises one (3 of 11 before we found values on oxides' faces unsound, and stopped counting them). With the guest kept on the wire's face those were 9 of 13 and 9 of 11. Most of the measurements are loose, and a bare face can be far more reactive than a real one.", "doubts": ["Some of these results are doubtful; see the notes after them."], "with_the_guest_on_the_face_of_the_wire": {"form": "in place of Mo, 0.4 Å beyond the outermost plane of the face of Mo, which is only of adatoms", "r²SCAN": {"site_without_the_guest": {"neighbours": "4 Mo at a mean 2.58 Å"}, "guest_off_that_site_A": 0.4, "guest_to_neighbours_A": {"Mo": [2.74, 2.74, 3.09, 3.12]}, "largest_move_of_the_host_A": 0.07, "guest_Bader_charge_e": -0.26, "change_in_work_function_eV": 0.21, "segregation_energy_eV": -3.0}, "change_in_work_of_separation_eV_per_guest": {"r²SCAN": -2.39, "PBEsol": -2.34, "RPBE": -2.52}, "at_this_coverage": {"r²SCAN": {"J_m2": -0.61, "percent_of_the_clean_work": -11.5}}, "agreement": "The methods agree on the sign. In r²SCAN, PBEsol and RPBE it lowers the work of this parting, which isn't the easiest. They span 0.18 eV, or 7% of the largest."}, "with_the_guest_on_the_face_of_the_other_material": {"form": "2.1 Å beyond the outermost plane of the face of Ta, with one Mo site left empty on the other face", "r²SCAN": {"site_without_the_guest": {"neighbours": "4 Mo at a mean 2.58 Å"}, "guest_to_neighbours_A": {"Ta": [2.76, 2.76, 3.11, 3.12]}, "largest_move_of_the_host_A": 0.12, "guest_Bader_charge_e": -0.44, "change_in_work_function_eV": -0.53, "segregation_energy_eV": -3.4}, "change_in_work_of_separation_eV_per_guest": {"r²SCAN": -2.8, "PBEsol": -2.68, "RPBE": -2.87}, "at_this_coverage": {"r²SCAN": {"J_m2": -0.71, "percent_of_the_clean_work": -13.4}}, "agreement": "The methods agree on the sign. In r²SCAN, PBEsol and RPBE it lowers the work of separation of the interface. They span 0.19 eV, or 7% of the largest."}, "notes_on_the_results": {"doubts": ["The site that is left empty held a loosely bound atom. The value with the guest on the Ta includes that gain, while those of guests that leave no site empty don't."]}}, "structure": {"about": "The lowest form at the interface, relaxed in r²SCAN, in Å, from the guest outwards. The interface is normal to z.", "cell": [[8.186, 0.0, 0.0], [-2.729, 7.718, 0.0], [-0.627, 1.257, 22.919]], "atoms": "Ag 0.00 0.00 0.00; Ta -0.82 2.58 0.10; Ta 2.71 0.07 0.11; Ta 0.51 0.68 2.58; Mo -0.86 -1.23 -2.28; Ta -2.77 0.22 0.11; Ta 1.13 -2.54 0.10; Mo 0.99 1.38 -2.25; Ta -1.64 -2.33 0.07; Mo -1.75 1.37 -2.21; Mo 1.89 -1.20 -2.21; Ta 1.88 2.65 0.15; Ta -2.25 -0.52 2.65; Ta 0.27 -2.34 2.64; Ta -2.27 2.44 2.61; Ta 3.09 -1.34 2.63; Ta 0.33 3.53 2.56; Mo -3.58 -1.19 -2.21; Mo 0.08 -3.77 -2.21; Ta 3.25 1.49 2.56; Mo 0.07 0.09 -4.44; Ta -3.61 2.77 0.12; Ta 3.82 -2.49 0.12; Ta -2.40 -3.39 2.54; Mo -2.65 -3.76 -2.21; Ta -0.94 -1.36 4.85; Mo -2.67 0.09 -4.43; Ta -0.91 1.53 4.87; Mo 0.98 -2.49 -4.44; Mo -4.50 1.38 -2.21; Ta 1.80 -0.39 4.87; Mo 2.81 -3.78 -2.21; Mo -0.84 2.66 -4.43; Mo 2.80 0.09 -4.43; Mo -1.76 -2.49 -4.44; Mo 1.89 2.66 -4.45; Ta 1.78 2.49 4.87; Ta -3.65 0.56 4.88; Ta 1.74 -3.30 4.88; Mo -3.57 2.66 -4.42; Mo 3.70 -2.48 -4.42; Mo -0.84 -1.20 -6.66; Mo 0.98 1.37 -6.65; Ta -3.70 3.44 4.87; Ta 4.47 -2.34 4.88; Mo -1.75 1.38 -6.66; Mo 1.89 -1.20 -6.66; Ta 0.54 0.47 7.15; Ta -2.23 -0.31 7.17; Ta 0.33 -2.42 7.17; Mo -3.57 -1.20 -6.66; Mo 0.07 -3.77 -6.66; Ta 0.36 3.35 7.17; Ta 3.14 -1.36 7.16; Ta -2.32 2.50 7.20; Ta 3.20 1.64 7.17; Mo -2.66 -3.77 -6.66; Mo -4.48 1.38 -6.66; Mo 2.80 -3.77 -6.66; Ta -2.44 -3.20 7.15; Mo 0.06 0.09 -8.89; Mo -2.66 0.09 -8.88; Mo 0.98 -2.49 -8.89; Mo -0.84 2.66 -8.88; Mo 2.80 0.09 -8.89; Mo -1.75 -2.48 -8.89; Mo 1.89 2.66 -8.89; Mo -0.63 1.39 9.52; Mo 0.33 -1.16 9.60; Mo 2.10 1.33 9.60; Mo -3.57 2.66 -8.89; Mo 3.71 -2.48 -8.90; Mo -2.37 -1.30 9.60; Mo -3.31 1.31 9.57; Mo 3.07 -1.22 9.74; Mo -1.45 3.95 9.57; Mo 1.33 3.92 9.60; Mo -4.12 3.86 9.52; Mo -0.85 -1.19 -11.09; Mo 0.97 1.38 -11.10; Mo 1.85 -1.17 -11.11; Mo -1.75 1.37 -11.13; Mo -3.57 -1.20 -11.10; Mo 0.08 -3.77 -11.10; Mo -2.62 -3.80 -11.11; Mo -4.47 1.36 -11.10; Mo 2.80 -3.77 -11.10"}, "notes_on_the_results": {"doubts": ["One added Mo atom has entered the first layer of Ta, so this interface isn't quite sharp, and further mixing wasn't tried."]}, "run_times": ["relaxations with the learned potential PET-MAD, which propose the guest's sites, 3 runs (87 to 128 atoms): 97 to 113 s each on 16 vCPUs (AMD EPYC).", "r²SCAN relaxation, 17 runs (87 to 129 atoms): 177 to 2,911 s each on 8 vCPUs (AMD EPYC, AMD EPYC 9755, Intel Xeon).", "r²SCAN single point, with a search for lower electronic states, in the DFT code (128 atoms): 340 s on 16 vCPUs (AMD EPYC).", "r²SCAN single point, with a search for lower electronic states, in the DFT code, 2 runs (87 to 128 atoms): 37 to 54 s each on one H200.", "PBEsol stresses of the perfect crystal, for its lattice, in the DFT code (1 atoms): 5 s on 16 vCPUs (AMD EPYC).", "PBEsol single point, with a search for lower electronic states, in the DFT code (128 atoms): 274 s on 16 vCPUs (AMD EPYC).", "PBEsol single point, with a search for lower electronic states, in the DFT code (128 atoms): 21 s on one H200.", "RPBE stresses of the perfect crystal, for its lattice, in the DFT code (1 atoms): 4 s on 16 vCPUs (AMD EPYC).", "RPBE single point, with a search for lower electronic states, in the DFT code (128 atoms): 205 s on 16 vCPUs (AMD EPYC).", "RPBE single point, with a search for lower electronic states, in the DFT code (128 atoms): 17 s on one H100.", "r²SCAN single point, with a search for lower electronic states, in the DFT code, 8 runs (87 atoms): 843 to 3,810 s each on 8 vCPUs (AMD EPYC, Intel Xeon).", "PBEsol single point, with a search for lower electronic states, in the DFT code, 5 runs (87 atoms): 369 to 824 s each on 8 vCPUs (AMD EPYC, AMD EPYC 9755, Intel Xeon).", "RPBE single point, with a search for lower electronic states, in the DFT code, 5 runs (87 atoms): 656 to 1,343 s each on 8 vCPUs (AMD EPYC 9755, Intel Xeon).", "r²SCAN single point, with a search for lower electronic states, in the DFT code, in which at least one calculation stopped for want of memory, 3 runs (87 atoms): 240 to 2,020 s each on 8 vCPUs (AMD EPYC, AMD EPYC 9755).", "r²SCAN single point, with a search for lower electronic states, in the DFT code, 2 runs (87 atoms): 58 to 85 s each on one H100."]}